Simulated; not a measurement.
{"formula": "ZnRh2O4", "space_group": "Fd-3m", "property": "point defect", "of": {"defect": "Rh on Zn's site"}, "method": {"name": "r²SCAN supercell at one k-point, searched from several starting structures in PBEsol, corrected for its size, and set against HSE06's band edges", "program": "VASP 6.6.1, with our DFT code for the band edges and the permittivity, our DFT code for the search for higher spins, and pydefect 0.10.1 for the correction"}, "notes": ["O₂ is taken as no richer than at 1000 K and 1 bar, and all else is at 0 K.", "The remaining notes are on the crystal's structure and ground state.", "The gap of an oxide of Zn, Cd, In or tetravalent Sn in r²SCAN is often half the real one."], "caution": "Some of these results are doubtful; see the notes after them.", "structure": {"origin_choice": 2, "cell": {"a": 8.521}, "sites": [["Zn", "8a", 0.125, 0.125, 0.125], ["Rh", "16d", 0.5, 0.5, 0.5], ["O", "32e", 0.2599, 0.2599, 0.2599]], "relaxed_in": "r²SCAN", "starting_structure": "a measured one from the Crystallography Open Database"}, "values": {"host_band_gap_eV": 2.9, "stable_charges": null, "transition_levels": [{"charges": "+1/0", "above_valence_band_eV": null, "below_conduction_band_eV": null}, {"charges": "0/-1", "above_valence_band_eV": 2.31, "below_conduction_band_eV": 0.59}], "formation_energy_with_fermi_level_at_valence_band_top_eV": {"+1": null, "0": 1.24, "-1": 3.55, "-3": 9.63}, "formation_energy_with_fermi_level_in_mid_gap_eV": null, "growth_for_these_energies": {"favours_the_defect": "most", "chemical_potentials_from_elements_at_0_K_eV": {"Rh": 0.0, "Zn": -2.05}, "in_equilibrium_with": ["elemental Rh", "solid Rh₂O₃ from the Materials Project"]}, "opposite_growth": {"chemical_potentials_from_elements_at_0_K_eV": {"Rh": -0.72, "Zn": -2.17}, "in_equilibrium_with": ["O₂ gas at 1000 K and 1 bar", "solid ZnO from the Materials Project"], "adds_to_formation_energy_eV": 0.6}, "unpaired_electrons": {"+1": null, "0": 3, "-1": 2}, "capture_of_a_carrier": {"charge_before": -1, "captures": "hole", "zero_phonon_line_eV": 2.31, "relaxation_energy_eV": 0.18, "mean_phonon_energy_meV": 45, "huang_rhys_factor": null, "classical_barrier_to_nonradiative_capture_eV": null, "emission_peak_if_radiative_eV": 2.13, "emission_width_at_300_K_eV": 0.25}}, "ground_state": {"method": "r²SCAN", "program": "our DFT code", "energy_above_hull_meV_per_atom": 0, "magnetic_order": "none"}, "notes_on_the_results": {"notes": ["Charges from +3 to −3 were calculated, in a supercell of 84 atoms whose images lie 10.4 Å apart. There, at one mean-value k-point, away from Γ, VASP relaxed 25 defect structures with PBEsol, and then, with r²SCAN, the best at each charge that the defect held. A relaxation stops, often at its first step in the second functional, once it is predicted to gain under 4 meV more in the first or 8 meV in the second, and that gain is counted. One that runs out of steps may have up to 50 meV left. The size correction (after Kumagai and Oba) uses a static permittivity of 11.0.", "Aligned by the mean electrostatic potential, HSE06's valence-band top lies 1.01 eV below r²SCAN's, and its conduction-band bottom 0.55 eV above r²SCAN's, whose gap is 1.34 eV with the supercell's settings. Unless it is said below, a deep level stays put while those edges move, so its depth changes by that edge's shift.", "At a charge of 0, with three unpaired electrons and 71% of the atoms' spin on one Rh, it has 4 O at 2.08 Å, where Zn had 4 O at 1.99 Å. At a charge of +3, it has 4 O at 2.05 Å, where Zn had 4 O at 1.99 Å. At a charge of −1, with two unpaired electrons and 78% of the atoms' spin on one Rh, it has 4 O at 2.07 to 2.11 Å, where Zn had 4 O at 1.99 Å.", "Where a closed shell's last filled and first empty orbitals lay close in energy and were at least partly localised, our DFT code relaxed it in r²SCAN both without spin and as a triplet. For the charge of +3, where they lay 0.33 eV apart, the triplet puts a hole into the valence band, and so isn't counted as a state of the defect; its total energy is no higher or lower than the closed shell's. With the true, wider gap the defect might hold such a triplet, so the spin at +3 is unsure in r²SCAN. For the charge of +1, where they lay 0.31 eV apart, the triplet lies 0.46 eV higher than the closed shell once the spread carriers have moved with the band edges (0.55 eV lower before). So the spin at +1 is unsure in r²SCAN. No state with opposed spins and no net moment was sought.", "For the charge of +1 the higher spin is passed over only for how its spread carriers are counted. With the true, wider gap the defect might hold them otherwise than in r²SCAN, and that spin might then be the lower. So the energy at a charge of +1 turns on that, and isn't settled. That leaves the list of stable charges and the level (+3/0) unsettled.", "At a charge of −1 the defect can capture a hole from the valence-band top, which frees 2.31 eV. The atoms then move, by 1.7 amu^½ Å in mass-weighted distance, and give 0.18 eV to phonons, so the emission peaks at 2.13 eV. Of that relaxation, 0.08 eV is the correction for the cell's size, mostly for the ions' polarisation beyond it. The motion and its forces are only those within the cell. By the forces that set off that motion, the phonons' mean energy is 45 meV. That makes the band 0.21 eV wide at half its height in the cold, and 0.25 eV at 300 K. The classical barrier to capture and the Huang–Rhys factor are too sensitive to the small forces that were left on the initial structure to be given. Any error in HSE06's gap passes into these energies. Stiff modes rule the phonons' mean energy, so a Huang–Rhys factor made from it would be a lower bound. This isn't the light of a transition within Rh's own d or f shells, which wasn't calculated. In our tests in GaN, this method's emission peaks were 0.15 to 0.9 eV too low.", "Where Rh has a partly filled d or f shell, its levels are less sure, since r²SCAN misplaces such a shell. Not every starting structure settled in the search for a distortion that traps an electron at a charge of +3, so a lower state at a charge of +2 may have been missed.", "This method gives each carrier all of its band edge's move from r²SCAN to HSE06, or none of it, though a carrier may really take a part. Carriers that several atoms near the defect share are given none, which may leave the calculated state too low at a charge of +3, +2 and +1. Carriers in a wide orbital are given all of it, which raises the calculated state by 2.0 eV at a charge of +2 and 0.6 eV at −2, and may be too much. So the energy at a charge of +3, +2, +1 or −2 turns on that, and isn't settled. That leaves the same results unsettled.", "The closed shell at a charge of +1 came out unstable beside a stable open one, from whose structure it wasn't started. So a lower form or spin of it may have been missed, and its energy and levels aren't settled. The charge +2 misses being stable by 1.68 eV. But its hole is taken to move with the valence-band top from r²SCAN to HSE06, which adds 2.02 eV, while those at +3 aren't, in much the same structure. So it may be stable, and its energy and levels aren't settled. That charge may be the lowest in mid-gap, so the energy there isn't settled. Whether a charge more positive than +1 is stable isn't known, since that turns on an energy that this method can't give.", "These numbers aren't settled, and are only for information. The charges that came out stable are +3, 0 and −1. With the Fermi level at the valence-band top, the formation energy came out at −0.79 eV at a charge of +3, 1.56 eV at +2, 0.73 eV at +1 and 6.95 eV at −2. Counted from the valence-band top, the runs put the level (+3/0) at 0.68 eV. In mid-gap the formation energy came out at 1.24 eV.", "Its structure at a charge of +1 isn't described here, and may differ by bonds that are broken or made. No charge more positive than +3 was calculated, though it may reach one, so a level may be missing, and the formation energy too high. Each charge's spin was chosen at a k-point that splits degenerate levels, and in PBEsol unless another came close there or a triplet was run as above, so a higher one may be the true one. Only the nearest neighbours are listed, so longer bonds may be left out. In such a compound of Rh, HSE06's gap may be too wide as well as too narrow, and the levels' depths err with it. The edges' error also passes into the formation energies of charged states, and of those with a shallow or localised carrier."], "on_the_method": {"known_error": "This sort of defect wasn't checked systematically, but donors' levels deeper than 0.1 eV were 0.4 eV from measured ones on average, and anion vacancies' 0.6 eV; formation energies were 0.5 eV off for Schottky and Frenkel pairs, nearly all in halides, and a like calculation of neutral oxygen vacancies was 0.8 eV off."}}, "run_times": {"this_property": ["Our DFT code, r²SCAN single point (14 atoms, 4×4×4 k-mesh): 4 s on 4 vCPUs (AMD EPYC 9R14).", "Our DFT code, HSE06 single point with band energies (14 atoms, 5×5×5 k-mesh, bands at 3 k-points): 57 s on 16 vCPUs (AMD EPYC).", "Our DFT code, r²SCAN single point with band energies (14 atoms, 5×5×5 k-mesh, bands at 4 k-points): 7 s on 4 vCPUs (AMD EPYC).", "Our DFT code, r²SCAN DFPT Γ-point phonons, permittivity and Born charges with their ground state (14 atoms, 5×5×5 k-mesh, further k-points of its own for the field's response): 37 s on 16 vCPUs (AMD EPYC).", "pydefect, finite-size charge corrections, 31 runs: 2 to 5 s each on 4 vCPUs (AMD EPYC), summing to 88 s.", "Our DFT code, r²SCAN relaxation of a supercell's atoms, to compare its spins, 4 runs (84 atoms, 1 k-point): from 76 s (2 steps) to 4.6 min (spin-polarised, 3 steps) on 4 vCPUs (Intel Xeon), summing to 12 min.", "Its runs, timed or not, include those on the perfect crystal, and any on an element, but not those behind its hull of competing phases."]}}